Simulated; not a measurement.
{"material": "amorphous SiO₂/largely crystalline HfO₂ with an oxide layer of 75% Tl and 25% La", "family": "dipole layers between amorphous silica and largely crystalline hafnia", "design": {"dopant": "Tl", "codopant": "La", "share": 25}, "added_cations_1e14_per_cm2": {"La": 1.81, "Tl": 5.44}, "method": "Learned potentials made this structure. NEP89 quenched the two films, and PET-MAD relaxed them, and then, with every mass set to 25 u, melted the middle of the stack at 5000 K, held it at 3200 K for 4.5 ps, cooled it to 1400 K in 9 ps and then to 100 K, and relaxed it. r²SCAN at 500 eV (PAW, Γ point, dipole correction) then relaxed it for up to 12 steps, towards 0.12 eV/Å. Atoms tagged 0 stayed where the potentials put them, and those tagged 2 moved as one body. The undoped stacks' and crystalline oxides' values were calculated beforehand in the DFT code, with the same PAW files. A threshold shift is the vacuum step of a blank, which is the same stack with a layer of HfO₂, less this stack's.", "check_against_measurements": "This method missed its check: for six elements, differences between mean shifts were 0.32 V off, where 0.25 was allowed and predicting no change gives 0.44. That supports a large change's direction, and not its size. The other quantities are unchecked. No measured shift was compared for Tl.", "limits": "There is no silicon channel, gate metal or fixed charge, and the layer was put at the interface by hand. The potentials have no explicit long-range electrostatics. PET-MAD's energies favour large dipoles more than r²SCAN's do, so it probably exaggerates differences between layers. The slab's free faces can set its gap. The melt's height is fixed by an assumed volume for each oxide, which the added thickness mostly repeats.", "note": "This is one small glass. Its step scatters from glass to glass by 0.6 to 1.2 V, depending on the layer, so only the mean of many is a prediction. A state's shares are as the DFT code divides it among the atoms, and another division would give other shares.", "zero_of_the_shifts": "The blank only adds HfO₂ to HfO₂, which should shift nothing, yet its vacuum step lies 0.26 ± 0.05 V from that of the stack with no layer, for an unknown cause. So the zero of these shifts is unsure by about that much, and those from the blank were mostly more negative than the measured ones.", "threshold_shift_of_all_cells_V": {"mean": -1.09, "standard_error": 0.087, "cells": 125, "mean_from_the_stack_with_no_layer": -0.82}, "r2SCAN": {"vacuum_step_hafnia_less_silica_eV": -0.583, "slab_gap_eV": 3.319, "highest_filled_state_shares": {"O": 0.65, "Si": 0.0, "Hf": 0.05, "Tl": 0.3, "La": 0.01}, "lowest_empty_state_shares": {"O": 0.33, "Si": 0.01, "Hf": 0.03, "Tl": 0.61, "La": 0.03}, "threshold_shift_V": -0.831, "largest_force_left_eV_per_angstrom": 0.073, "dopants": {"La": {"effective_coordination_number": 5.02, "oxygen_bond_angstrom": 2.389, "share_of_its_oxygens_on_Si": 0.0, "share_of_its_oxygens_on_Hf": 1.0}, "Tl": {"effective_coordination_number": 3.82, "oxygen_bond_angstrom": 2.688, "share_of_its_oxygens_on_Si": 0.33, "share_of_its_oxygens_on_Hf": 0.71}}, "Si_O_Si_bridges": 46, "oxygens_on_one_Si": 4, "O_O_bonds": 0}, "structure_from_the_learned_potentials": {"cell_angstrom": [10.5, 10.5, 29.0], "elements": "O O O O O Si Si O Si Si Si O Si Si O O O Si O Si Si O O Si Si Si O O O O O Si O O O O O O O O Si O O O Si O O O O O O O O Si O O O Si Si O Si Si Si O Si O Si O O O O O Hf O O O Hf O Hf O O O O O O O Hf O O O Hf Hf O O O O Hf O O O O O O Hf Hf O Hf O Hf O O Hf O O Hf Hf O O Hf O Hf O Hf O Hf O Hf O O Hf O Hf O O Hf O O O O O O O Hf Hf O Tl O Tl Tl O Tl La O Tl O Tl O La", "tags": "10101100000011110010110100110001001100111010000101011100101101001011011021122222121211221221222121211111111222211122211221121112221212122121121111111111111111", "positions_angstrom": [[0.21, 7.452, 10.813], [6.463, 9.793, 5.115], [8.508, 5.949, 12.138], [7.145, 3.904, 5.496], [5.98, 5.454, 12.271], [9.431, 0.706, 8.905], [5.062, 9.721, 5.953], [4.737, 3.018, 6.039], [2.286, 0.317, 6.033], [1.471, 7.931, 7.302], [6.609, 5.971, 8.388], [3.157, 4.156, 7.769], [1.356, 6.318, 11.168], [9.483, 4.684, 11.783], [1.458, 8.305, 8.867], [3.899, 3.969, 12.701], [5.326, 6.929, 8.014], [5.747, 4.28, 6.231], [2.459, 7.032, 12.1], [3.699, 2.698, 7.229], [0.733, 8.867, 10.183], [4.968, 3.868, 10.292], [3.79, 0.089, 5.397], [5.261, 4.076, 11.878], [8.681, 3.822, 6.064], [6.807, 9.943, 8.382], [10.118, 9.991, 9.775], [4.328, 8.839, 11.583], [4.597, 8.189, 5.843], [6.177, 4.528, 7.782], [0.676, 4.201, 8.408], [4.112, 2.528, 9.924], [8.748, 3.639, 7.684], [8.982, 10.395, 5.176], [9.335, 3.399, 12.691], [6.884, 6.104, 9.959], [1.889, 9.407, 6.744], [8.011, 6.479, 7.668], [9.9, 2.108, 9.583], [7.799, 0.636, 8.937], [2.144, 4.32, 9.03], [4.516, 2.015, 8.448], [4.495, 1.375, 13.678], [9.978, 0.842, 7.392], [9.97, 1.032, 5.776], [5.452, 10.163, 7.492], [8.366, 7.775, 5.353], [2.53, 3.004, 9.95], [2.732, 6.909, 7.049], [1.783, 9.454, 11.301], [0.962, 0.732, 5.169], [2.819, 8.923, 13.843], [4.358, 1.367, 11.009], [2.861, 8.61, 12.266], [9.45, 2.54, 5.417], [2.49, 1.681, 6.906], [6.796, 7.933, 11.92], [7.912, 9.303, 5.694], [5.894, 9.139, 11.315], [6.285, 9.235, 9.744], [9.066, 6.73, 6.408], [7.079, 6.388, 11.534], [4.341, 6.862, 6.704], [4.889, 5.607, 5.799], [5.354, 1.358, 12.321], [9.337, 5.275, 5.726], [9.75, 3.615, 8.944], [6.253, 0.004, 12.152], [0.046, 7.358, 6.738], [2.177, 5.673, 9.905], [9.22, 4.491, 10.173], [7.828, 9.237, 7.328], [9.558, 9.378, 22.345], [3.149, 5.06, 15.362], [3.978, 0.441, 18.135], [0.171, 0.628, 22.065], [6.889, 7.627, 23.436], [5.738, 2.378, 23.875], [4.298, 2.376, 22.356], [2.93, 9.369, 23.818], [6.83, 5.85, 19.628], [0.486, 5.878, 23.881], [1.09, 4.348, 18.663], [5.738, 5.881, 23.875], [9.388, 5.905, 20.188], [6.845, 2.52, 19.497], [6.89, 4.128, 23.441], [2.929, 5.872, 23.829], [1.256, 0.635, 18.2], [0.171, 4.126, 22.068], [9.555, 2.378, 22.348], [2.854, 7.688, 19.722], [2.893, 0.626, 21.87], [5.418, 4.126, 22.059], [2.93, 2.368, 23.834], [0.685, 8.967, 16.586], [9.557, 5.878, 22.344], [4.05, 2.371, 20.177], [0.486, 2.375, 23.885], [1.251, 7.222, 18.646], [6.746, 9.407, 20.076], [1.517, 2.303, 19.992], [8.979, 4.214, 18.12], [2.696, 0.628, 19.701], [4.132, 3.407, 14.625], [3.822, 7.982, 17.936], [10.244, 5.876, 18.231], [5.42, 7.624, 22.05], [4.301, 5.874, 22.355], [2.896, 7.614, 21.869], [8.177, 2.382, 23.813], [7.85, 7.664, 19.686], [9.296, 0.565, 18.237], [3.631, 5.84, 20.162], [1.638, 7.623, 23.454], [1.636, 4.123, 23.461], [8.146, 4.128, 21.856], [3.493, 3.906, 17.933], [5.341, 9.411, 18.567], [8.146, 0.632, 21.856], [6.887, 0.628, 23.439], [1.605, 9.374, 19.954], [0.03, 2.272, 18.551], [8.177, 9.378, 23.806], [2.78, 3.951, 19.808], [9.272, 2.38, 20.21], [7.869, 0.65, 19.667], [2.894, 4.116, 21.877], [0.487, 9.376, 23.882], [4.303, 9.374, 22.347], [9.294, 9.334, 20.168], [1.638, 0.624, 23.457], [2.824, 2.415, 15.674], [0.174, 7.628, 22.06], [7.921, 4.194, 19.803], [5.738, 9.378, 23.868], [8.178, 5.882, 23.808], [0.681, 5.731, 16.401], [8.148, 7.626, 21.853], [4.102, 9.351, 20.23], [5.762, 3.266, 15.651], [5.416, 0.628, 22.054], [1.909, 4.034, 16.628], [0.167, 9.353, 18.524], [9.208, 7.67, 18.119], [8.09, 9.029, 16.201], [6.635, 0.362, 17.966], [5.579, 5.916, 17.381], [0.904, 2.084, 12.158], [6.637, 7.998, 17.941], [8.422, 3.89, 15.025], [2.225, 7.489, 16.031], [0.559, 5.148, 11.931], [0.893, 0.702, 15.326], [6.196, 2.764, 12.29], [4.596, 10.048, 15.089], [0.326, 2.773, 16.616], [5.291, 2.331, 17.758]]}, "structure_after_r2SCAN": {"cell_angstrom": [10.5, 10.5, 29.0], "elements": "O O O O O Si Si O Si Si Si O Si Si O O O Si O Si Si O O Si Si Si O O O O O Si O O O O O O O O Si O O O Si O O O O O O O O Si O O O Si Si O Si Si Si O Si O Si O O O O O Hf O O O Hf O Hf O O O O O O O Hf O O O Hf Hf O O O O Hf O O O O O O Hf Hf O Hf O Hf O O Hf O O Hf Hf O O Hf O Hf O Hf O Hf O Hf O O Hf O Hf O O Hf O O O O O O O Hf Hf O Tl O Tl Tl O Tl La O Tl O Tl O La", "tags": "10101100000011110010110100110001001100111010000101011100101101001011011021122222121211221221222121211111111222211122211221121112221212122121121111111111111111", "positions_angstrom": [[0.18, 7.416, 10.777], [6.463, 9.793, 5.115], [8.523, 5.938, 12.127], [7.145, 3.904, 5.496], [6.034, 5.353, 12.309], [9.417, 0.704, 8.902], [5.062, 9.721, 5.953], [4.737, 3.018, 6.039], [2.286, 0.317, 6.033], [1.471, 7.931, 7.302], [6.609, 5.971, 8.388], [3.157, 4.156, 7.769], [1.333, 6.292, 11.14], [9.486, 4.653, 11.805], [1.446, 8.296, 8.859], [3.874, 3.975, 12.79], [5.326, 6.929, 8.014], [5.747, 4.28, 6.231], [2.443, 7.013, 12.045], [3.699, 2.698, 7.229], [0.689, 8.842, 10.16], [4.972, 3.807, 10.384], [3.79, 0.089, 5.397], [5.249, 3.998, 11.982], [8.681, 3.822, 6.064], [6.807, 9.943, 8.382], [10.066, 9.952, 9.74], [4.282, 8.817, 11.575], [4.597, 8.189, 5.843], [6.177, 4.528, 7.782], [0.676, 4.201, 8.408], [4.111, 2.501, 9.937], [8.748, 3.639, 7.684], [8.982, 10.395, 5.176], [9.329, 3.378, 12.722], [6.877, 6.063, 9.959], [1.889, 9.407, 6.744], [8.011, 6.479, 7.668], [9.905, 2.095, 9.573], [7.783, 0.653, 8.914], [2.144, 4.296, 9.033], [4.516, 2.015, 8.448], [4.26, 1.205, 13.585], [9.978, 0.842, 7.392], [9.97, 1.032, 5.776], [5.452, 10.163, 7.492], [8.366, 7.775, 5.353], [2.532, 2.985, 9.948], [2.732, 6.909, 7.049], [1.731, 9.443, 11.263], [0.962, 0.732, 5.169], [2.636, 8.894, 13.795], [4.352, 1.29, 10.957], [2.796, 8.595, 12.233], [9.45, 2.54, 5.417], [2.49, 1.681, 6.906], [6.739, 7.864, 11.902], [7.912, 9.303, 5.694], [5.855, 9.088, 11.308], [6.286, 9.224, 9.742], [9.066, 6.73, 6.408], [7.073, 6.325, 11.54], [4.341, 6.862, 6.704], [4.889, 5.607, 5.799], [5.252, 1.247, 12.332], [9.337, 5.275, 5.726], [9.754, 3.604, 8.948], [6.214, -0.064, 12.167], [0.046, 7.358, 6.738], [2.168, 5.656, 9.886], [9.228, 4.464, 10.189], [7.828, 9.237, 7.328], [9.0, 8.766, 22.32], [2.658, 4.687, 15.489], [3.44, -0.167, 18.118], [-0.387, 0.017, 22.04], [6.332, 7.016, 23.411], [5.18, 1.766, 23.85], [3.741, 1.764, 22.33], [2.372, 8.758, 23.793], [6.291, 5.262, 19.709], [-0.072, 5.267, 23.856], [0.51, 3.752, 18.626], [5.181, 5.27, 23.85], [8.866, 5.288, 20.156], [6.314, 1.92, 19.527], [6.332, 3.517, 23.416], [2.371, 5.261, 23.804], [0.724, 0.051, 18.181], [-0.386, 3.515, 22.044], [8.997, 1.767, 22.323], [2.294, 7.087, 19.695], [2.335, 0.015, 21.845], [4.86, 3.514, 22.034], [2.372, 1.757, 23.809], [0.103, 8.422, 16.539], [8.999, 5.267, 22.319], [3.492, 1.768, 20.145], [-0.072, 1.764, 23.86], [0.738, 6.604, 18.547], [6.186, 8.799, 20.084], [0.953, 1.7, 19.997], [8.387, 3.653, 18.058], [2.152, 0.028, 19.68], [3.685, 3.113, 14.599], [3.271, 7.407, 17.914], [9.676, 5.278, 18.198], [4.862, 7.013, 22.025], [3.743, 5.263, 22.33], [2.338, 7.002, 21.844], [7.619, 1.77, 23.788], [7.295, 7.069, 19.671], [8.757, -0.034, 18.213], [3.061, 5.219, 20.087], [1.08, 7.012, 23.429], [1.079, 3.512, 23.436], [7.588, 3.516, 21.831], [2.82, 3.098, 17.847], [4.802, 8.811, 18.558], [7.588, 0.021, 21.831], [6.329, 0.017, 23.414], [1.047, 8.762, 19.909], [-0.5, 1.672, 18.532], [7.619, 8.767, 23.781], [2.201, 3.328, 19.764], [8.738, 1.786, 20.174], [7.334, 0.04, 19.662], [2.336, 3.504, 21.852], [-0.071, 8.764, 23.857], [3.745, 8.763, 22.322], [8.739, 8.742, 20.141], [1.081, 0.012, 23.432], [2.099, 2.104, 15.192], [-0.384, 7.017, 22.035], [7.387, 3.603, 19.786], [5.18, 8.766, 23.843], [7.62, 5.27, 23.783], [0.067, 5.126, 16.336], [7.59, 7.014, 21.828], [3.545, 8.735, 20.207], [5.163, 2.816, 15.773], [4.858, 0.016, 22.028], [1.316, 3.456, 16.521], [-0.394, 8.78, 18.494], [8.667, 7.089, 18.102], [7.547, 8.486, 16.2], [6.115, -0.246, 17.98], [4.924, 5.272, 17.543], [0.881, 1.979, 12.316], [6.083, 7.379, 17.938], [8.156, 3.283, 15.032], [1.669, 6.918, 16.082], [0.562, 5.125, 11.934], [0.258, 0.103, 15.192], [6.111, 2.646, 12.4], [4.321, 9.854, 15.064], [-0.249, 2.157, 16.573], [4.782, 1.733, 17.806]]}, "run_times": ["melt and quench of 2 cells with the learned potential PET-MAD, 64 runs (158 atoms): 2,806 to 4,915 s each on 4 vCPUs (AMD EPYC, Intel Xeon).", "r²SCAN relaxation, 125 runs (158 atoms): 82 to 870 s each on 16 vCPUs (AMD EPYC, Intel Xeon).", "HSE06 single point, 4 runs (158 atoms): 416 to 994 s each on 16 vCPUs (AMD EPYC, Intel Xeon)."]}